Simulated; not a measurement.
{"formula": "AgCrZrS4", "space_group": "Imma", "property": "relaxed structure and formation energy", "method": {"name": "r²SCAN", "program": "dft", "known_error": "On compounds other than oxides and halides in our tests, it missed measured formation enthalpies by 0.06 eV per atom and volumes by 1.6% on average. Its competing phases and elements may have used any of our builds. Put on one zero, their energies agreed within 0.13 meV per atom in nine of ten, but about one magnetic run in fifty ended in another state."}, "notes": ["The hull is built from a list of measured and predicted phases of these elements, in the same method. Most of those were relaxed by a learned potential and then loosely by DFT, which in a few left the potential's cell as it was.", "In our tests the cohesive energies of 22 transition metals missed by 0.4 eV per atom on average, and a compound carries its elements' errors in proportion.", "A label such as S1 counts that element's sites, in the structure's order.", "The formation energy is relative to fcc Ag, antiferromagnetic bcc Cr, ω-Zr (lower in r²SCAN than its usual form) and orthorhombic S₈.", "The relaxed crystal is itself among the listed phases, one from the Materials Project.", "Its gap is called direct or indirect in the zone of the magnetic cell, which is twice as large as the crystal's primitive cell and folds its bands.", "r²SCAN can choose the wrong magnetic order, or give one to a crystal that really has none."], "caution": "Some of these results are doubtful; see the notes after them.", "structure": {"cell": {"a": 7.368, "b": 7.526, "c": 10.385}, "sites": [["Ag", "4e", 0, 0.25, 0.6387], ["Cr", "4c", 0.25, 0.25, 0.25], ["Zr", "4a", 0, 0, 0], ["S", "8h", 0, 0.0365, 0.2457], ["S", "8i", 0.2371, 0.25, 0.0137]], "relaxed_in": "r²SCAN", "before_relaxation": {"source": "a calculated one from the Materials Project", "space_group": "Ima2", "cell": {"a": 7.436, "b": 10.445, "c": 7.504}, "sites": [["Ag", "4b", 0.25, 0.1173, 0], ["Cr", "4a", 0, 0, 0.4918], ["Zr", "4b", 0.25, 0.7439, 0.235], ["S", "4b", 0.25, 0.501, 0.2072], ["S", "4b", 0.25, 0.5076, 0.7804], ["S", "8c", 0.0132, 0.7339, 0.9882]]}}, "values": {"formation_energy_eV_per_atom": -1.188, "energy_above_hull_meV_per_atom": 6, "cohesive_energy_eV_per_atom": 4.6, "band_gap_eV": 0.88, "gap_is_direct": true, "least_direct_gap_eV": 0.88, "density_g_per_cm3": 4.38, "volume_Å3_per_atom": 20.56, "magnetic_order": "antiferromagnetic", "kind_of_order_is_decided_in_this_method": true, "net_moment_μB_per_formula_unit": 0.0, "dimensions_of_bonding": 3, "is_polar": false, "nearest_neighbours_Å": {"Cr–S": 2.44, "Ag–S": 2.47, "Zr–S": 2.57}, "neighbours": {"Ag": "4 S (2 at 2.47 and 2 at 2.50 Å) [AgS₄ tetrahedron, angles 101 to 122°]", "Cr": "6 S (4 at 2.44 and 2 at 2.46 Å) [CrS₆ octahedron, angles 82 to 98°]", "Zr": "6 S at 2.57 Å [ZrS₆ octahedron, angles 82 to 98°]", "S1": "2 Cr at 2.44 Å, 1 Ag at 2.47 Å and 1 Zr at 2.57 Å", "S2": "1 Cr at 2.46 Å, 1 Ag at 2.50 Å and 2 Zr at 2.57 Å"}, "shortest_distances_of_other_pairs_Å": {"Cr–Cr": 3.68, "Cr–Zr": 3.7, "Zr–Zr": 3.76}, "lowest_mixture_of_other_formulas": [{"formula": "AgCrS2", "space_group": "R-3m", "share_of_atoms": 0.571, "formation_energy_eV_per_atom": -0.744, "structure_is_by_analogy": true}, {"formula": "ZrS2", "space_group": "P-3m1", "share_of_atoms": 0.429, "formation_energy_eV_per_atom": -1.793, "structure_is_from": "the Materials Project"}], "energy_above_that_mixture_meV_per_atom": 6}, "notes_on_the_results": {"notes": ["DFT reaches this structure both by itself and after a learned potential has taken the relaxation's first steps. No distortion of lower symmetry was looked for, except any that an order of spins or orbitals brings, so the crystal may be unstable against one.", "The crystal's relaxation began in space group Ima2 with 14 atoms in the primitive cell, and ended within 0.03 Å of the higher symmetry of space group Imma.", "Through its 4 S, Ag shares corners with 6 Cr and 6 Zr. Through its 6 S, Cr shares edges with 2 Cr and 4 Zr, and corners with 6 Ag. Through its 6 S, Zr shares edges with 4 Cr and 2 Zr, and corners with 6 Ag.", "The AgCrS₂ in the mixture lies 14 meV per atom below a measured form, which is in space group R3m (COD 1534298).", "Learned potentials relaxed some other structures of this formula and put them higher, and DFT didn't calculate them, so one may still be lower. The nearest is in space group P2, and is estimated to lie about 25 meV per atom higher.", "Without a U, the gap in r²SCAN of a compound with moments on an open d shell can be several times too narrow."]}, "run_times": {"relaxation_and_ground_state": ["r²SCAN single point, 6 runs (spin-polarised): from 11 s (14 atoms, 3×3×3 k-mesh) to 52 s (28 atoms, 32 k-points, light settings) on 4 vCPUs, summing to 2.9 min.", "r²SCAN relaxation, 4 runs (spin-polarised): from 26 s (14 atoms, 5×5×5 k-mesh, 2 steps) to 97 s (28 atoms, 64 k-points, 2 steps) on 4 vCPUs, summing to 3.3 min.", "r²SCAN relaxation (14 atoms, 3×3×3 k-mesh, spin-polarised, 5 steps): 16 s on 16 vCPUs (Intel Xeon).", "r²SCAN relaxation (28 atoms, 36 k-points, spin-polarised, 7 steps): 6 s on one H100 GPU.", "r²SCAN single point, 2 runs (14 atoms, 72 k-points, light settings): 11 s and 15 s (spin-polarised) on 4 vCPUs (AMD EPYC).", "r²SCAN single point, 6 runs (spin-polarised, light settings): from 9 s (14 atoms, 72 k-points) to 24 s (56 atoms, 16 k-points) on 16 vCPUs (AMD EPYC), summing to 88 s.", "r²SCAN single point with band energies (28 atoms, 64 k-points, bands at 72 k-points, spin-polarised): 6 s on one H100 GPU.", "r²SCAN single point with band energies (28 atoms, 64 k-points, bands at 4 k-points, spin-polarised): 93 s on 4 vCPUs (Intel Xeon 6975P-C).", "Together these used 60 vCPU-minutes and 12 s of an H100."]}}